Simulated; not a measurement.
{"formula": "MnF3·3H2O", "space_group": "P2_1/c", "property": "a calculation that gave no result", "of": {"calculation": "magnetocrystalline anisotropy", "settings": {"functional": "r2SCAN", "self-consistent": false}}, "method": {"name": "magnetocrystalline anisotropy, for the crystal as relaxed in r²SCAN+U+rVV10 (U = 1.7 eV on Mn)", "program": "dft"}, "notes": ["The remaining notes are on the crystal's structure and ground state.", "In our tests on oxides, the gap in r²SCAN with a U missed measured ones by 0.5 eV on average, and was about as often too wide as too narrow.", "r²SCAN+U+rVV10 can choose the wrong magnetic order, or give one to a crystal that really has none."], "caution": "The crystal's structure or ground state is in some doubt; see the notes after the results.", "structure": {"cell": {"a": 8.271, "b": 9.441, "c": 6.194, "beta": 95.83}, "sites": [["Mn", "2a", 0, 0, 0], ["Mn", "2d", 0.5, 0, 0.5], ["O", "4e", 0.0156, 0.1011, 0.304], ["O", "4e", 0.2115, 0.0945, 0.9375], ["O", "4e", 0.3819, 0.7019, 0.908], ["H", "4e", 0.0219, 0.698, 0.1772], ["H", "4e", 0.1176, 0.0894, 0.3976], ["H", "4e", 0.2455, 0.0796, 0.791], ["H", "4e", 0.3072, 0.0766, 0.0421], ["H", "4e", 0.2899, 0.6877, 0.7993], ["H", "4e", 0.4412, 0.7829, 0.8575], ["F", "4e", 0.111, 0.6459, 0.6365], ["F", "4e", 0.2958, 0.0695, 0.5471], ["F", "4e", 0.4686, 0.0623, 0.2141]], "relaxed_in": "r²SCAN+U+rVV10 (U = 1.7 eV on Mn)", "starting_structure": "a measured one from the Crystallography Open Database"}, "ground_state": {"method": "r²SCAN+U+rVV10", "program": "dft", "energy_above_hull_meV_per_atom": 0, "magnetic_order": "ferromagnetic", "kind_of_order_is_decided_in_this_method": false}, "notes_on_the_results": {"notes": ["The anisotropy is not settled, since the spins' response to spin–orbit coupling comes out unstable. An unstable response may be the method's fault, or the calculated collinear order may be no minimum.", "The remaining notes are on the crystal's structure and ground state.", "Its volume ends 6% smaller than in the measured structure from which it began. The calculation leaves out thermal and zero-point expansion.", "The magnetic order is undecided, since the lowest states are too close to rank with confidence."]}, "run_times": {"this_calculation": ["r²SCAN single point with force-theorem magnetic anisotropy, stopped by an error, 3 runs (52 atoms, 24 k-points, spin-polarised): 95 s to 2.2 min each on 16 vCPUs (Intel Xeon), summing to 5.6 min."]}}